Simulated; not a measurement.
{"formula": "Np2O5", "space_group": "P2/c", "property": "relaxed structure and formation energy", "method": {"name": "r²SCAN+U (U = 1 eV on Np)", "program": "dft", "known_error": "On 18 oxides and halides of Np and Pu in our tests, each left out of the fit of its elements' energies, it missed measured formation enthalpies by 0.04 eV per atom on average, but, partly against estimated enthalpies, it put some halides 0.05 to 0.27 too low. Its competing phases and elements may have used one too. Put on one zero, their energies agreed within 0.13 meV per atom in nine of ten, but about one magnetic run in fifty ended in another state."}, "notes": ["The values with spin–orbit coupling rest on a further run, with no atom moved and the spins started along c. All the others leave it out.", "The hull is built from a list of measured and predicted phases of these elements, in the same method. Most of those were relaxed by a learned potential and then loosely by DFT, which in a few left the potential's cell as it was.", "The energies of the metals with a U, and of O₂, F₂ and Cl₂, each have a shift that is fitted to measured formation enthalpies.", "A label such as Np1 counts that element's sites, in the structure's order.", "The formation energy is relative to Np's fitted energy and O₂'s fitted energy.", "Our list of phases has no other structure of this formula, so none was compared.", "The moments on neptunium are the spins alone, without the orbital moment, which opposes the spin and is usually as large or larger. The real moments on neptunium, and their order, may be quite different, or they may vanish.", "Neptunium has no stable isotope, so this crystal is radioactive.", "The formation energy isn't corrected for spin–orbit coupling.", "In our tests on NpO₂ and PuO₂, the gap in r²SCAN+U was 0.9 to 1.4 eV too narrow (against the measured gaps in McCleskey et al., J. Appl. Phys. 113, 013515, 2013).", "With spin–orbit coupling a gap in r²SCAN+U is usually too narrow, so it needn't be nearer the real one than the gap without.", "r²SCAN+U can choose the wrong magnetic order, or give one to a crystal that really has none."], "caution": "Some of these results are doubtful; see the notes after them.", "values": {"formation_energy_eV_per_atom": -3.23, "energy_above_hull_meV_per_atom": 0, "band_gap_eV": 1.8, "density_g_per_cm3": 8.09, "volume_Å3_per_atom": 16.26, "magnetic_order": "ferromagnetic", "kind_of_order_is_decided_in_this_method": false, "net_moment_μB_per_formula_unit": 4.0, "band_gap_with_spin_orbit_eV": 1.64, "dimensions_of_bonding": 3, "is_polar": false, "nearest_neighbours_Å": {"Np–O": 1.87}, "neighbours": {"Np1 and Np2": "7 O (2 at 1.87 and 5 at 2.37 to 2.59 Å, the nearest two 178° apart) [distorted NpO₇ pentagonal bipyramid]", "Np3": "6 O at 1.97 to 2.35 Å [NpO₆ octahedron, uneven bonds, angles 81 to 99°]", "O1 and O2": "3 Np at 2.15 to 2.38 Å", "O3 and O6": "2 Np (1 at 1.87 and 1 at 2.34 to 2.35 Å) (175° apart)", "O4 and O5": "3 Np (1 at 1.97 and 2 at 2.39 to 2.59 Å)"}, "shortest_distances_of_other_pairs_Å": {"Np–Np": 3.66}, "lowest_mixture_of_other_formulas": [{"formula": "NpO3", "space_group": "I4/mcm", "share_of_atoms": 0.571, "formation_energy_eV_per_atom": -2.846, "structure_is_by_analogy": true}, {"formula": "NpO2", "space_group": "Fm-3m", "share_of_atoms": 0.429, "formation_energy_eV_per_atom": -3.662, "structure_is_from": "the Materials Project"}], "energy_above_that_mixture_meV_per_atom": -35}, "measured": ["Measured at an unlisted temperature: a = 8.168 Å, b = 6.584 Å, c = 9.313 Å and β = 116.09° (Journal of the American Chemical Society, 2007; COD 4109157). The relaxed volume is 1.2% larger. In the measured cell, the relaxed fractional coordinates put every atom within 0.14 Å of its measured place.", "Measured: density 8.18 g/cm³ (monoclinic).", "Measured: formation enthalpy -2162.7 kJ/mol (single crystal, 298.15 K).", "Measured: formation enthalpy -2162.7 kJ/mol, or -3.2021 eV/atom (single crystal, 298.15 K)."], "structure": {"cell": {"a": 8.179, "b": 6.624, "c": 9.361, "beta": 116.16}, "sites": [["Np", "2e", 0, 0.2086, 0.25], ["Np", "2f", 0.5, 0.2915, 0.25], ["Np", "4g", 0.2498, 0.2499, 0.7498], ["O", "2e", 0, 0.8502, 0.25], ["O", "2f", 0.5, 0.6505, 0.25], ["O", "4g", 0.1113, 0.2136, 0.4723], ["O", "4g", 0.2078, 0.4565, 0.2406], ["O", "4g", 0.2922, 0.0439, 0.259], ["O", "4g", 0.3832, 0.2861, 0.0277]], "relaxed_in": "r²SCAN+U (U = 1 eV on Np)", "before_relaxation": {"source": "a measured one from the Crystallography Open Database", "space_group": "P2/c", "cell": {"a": 8.168, "b": 6.584, "c": 9.313, "beta": 116.09}, "sites": [["Np", "2e", 0, 0.2046, 0.25], ["Np", "2f", 0.5, 0.2892, 0.25], ["Np", "4g", 0.2505, 0.2501, 0.752], ["O", "2e", 0, 0.857, 0.25], ["O", "2f", 0.5, 0.66, 0.25], ["O", "4g", 0.098, 0.227, 0.472], ["O", "4g", 0.204, 0.457, 0.232], ["O", "4g", 0.293, 0.044, 0.254], ["O", "4g", 0.375, 0.296, 0.025]]}}, "notes_on_the_results": {"notes": ["DFT reaches this structure both by itself and after a learned potential has taken the relaxation's first steps. No distortion of lower symmetry was looked for, except any that an order of spins or orbitals brings, so the crystal may be unstable against one.", "The crystal's structure is within 0.1 Å of space group C2/c.", "Through their 7 O, Np1 and Np2 each share edges with 4 Np, and corners with 4 Np. Through its 6 O, Np3 shares edges with 2 Np, and corners with 6 Np (Np–O–Np 142 to 175°).", "The relaxed crystal is itself among the listed phases, one from the Materials Project, and the Materials Project or the COD lists a sample in its space group.", "The magnetic order is undecided, since the lowest states are too close to rank with confidence.", "Occupations of the f shells' natural orbitals, out of 1 for each spin, with U = 1 eV on Np: Np1, majority 0.99 × 2, 0.50, 0.22, 0.21, 0.05, 0.02 and minority 0.39, 0.16, 0.15, 0.06, 0.03, 0.01 × 2; Np2, majority 0.99 × 2, 0.50, 0.22, 0.21, 0.05, 0.03 and minority 0.39, 0.16, 0.15, 0.06, 0.03, 0.01 × 2; Np3, majority 0.99 × 2, 0.43, 0.23, 0.18, 0.08, 0.06 and minority 0.29, 0.17, 0.13, 0.08, 0.07, 0.03, 0.00. These 5f orbitals are found without spin–orbit coupling, which would mix them, so the real states are combinations of them.", "The electrons with a U may settle in several states, and this is the lowest that a search found in this cell.", "Whether the band gap is direct is left open, since the calculated cell is nearly 2 copies of a smaller one, whose bands it folds together."]}, "run_times": {"relaxation_and_ground_state": ["The learned potential PET-OMat, first guess at the structure, which DFT may not use (28 atoms): 12 s on 4 vCPUs (Intel Xeon).", "r²SCAN+U single point, 69 runs (spin-polarised): from 31 s (28 atoms, 24 k-points, light settings) to 18 min (56 atoms, 60 k-points) on 16 vCPUs, summing to 1.9 h.", "r²SCAN+U single point, 3 runs (28 atoms, light settings): from 39 s (24 k-points) to 80 s (18 k-points, spin-polarised) on 4 vCPUs (AMD EPYC), summing to 3.1 min.", "r²SCAN+U search for the lowest filling of the orbitals, 3 runs (28 atoms, 9 k-points, spin-polarised, light settings): 66 s to 17 min each on 4 vCPUs (AMD EPYC), summing to 34 min.", "r²SCAN+U relaxation, 7 runs (spin-polarised): from 2.8 min (28 atoms, 100 k-points, 2 steps) to 15 min (56 atoms, 12 k-points, 10 steps) on 16 vCPUs (AMD EPYC), summing to 49 min.", "r²SCAN+U relaxation, with its SCF unconverged (112 atoms, 6 k-points, spin-polarised, 3 steps): 55 min on 16 vCPUs (AMD EPYC).", "r²SCAN+U relaxation, unfinished (112 atoms, 6 k-points, spin-polarised): 5.0 h on 32 vCPUs (AMD EPYC).", "r²SCAN+U single point, with its SCF unconverged, 2 runs (112 atoms, 30 k-points, spin-polarised): 46 to 77 min each on 32 vCPUs (Intel Xeon).", "r²SCAN+U single point, out of memory (112 atoms, 30 k-points, spin-polarised): 7 s on 32 vCPUs (AMD EPYC).", "r²SCAN+U single point with band energies, 4 runs (28 atoms, spin-polarised): from 55 s (16 k-points, bands at 16 k-points) to 3.1 min (120 k-points, bands at 70 k-points) on 16 vCPUs (AMD EPYC), summing to 9.4 min.", "r²SCAN+U+SOC single point with band energies (28 atoms, 16 k-points, bands at 16 k-points): 5.4 min on 16 vCPUs (AMD EPYC).", "r²SCAN+U+SOC single point with band energies (28 atoms, 16 k-points, with a search for the band edges over many further k-points): 24 min on 32 vCPUs (AMD EPYC).", "Together these used 302 vCPU-hours."]}}